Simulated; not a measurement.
{"formula": "La2(CN2)3", "space_group": "C2/m", "property": "electronic permittivity and Born charges", "method": {"name": "HSE06 perturbation theory, with the ions held, on the structure from r²SCAN", "program": "dft", "known_error": "In our tests of HSE06 on 19 crystals without moments, the electronic permittivity was typically 2% from the measured one, and at worst 35% too low."}, "notes": ["The indices and the reflectance, at normal incidence, hold well below the gap and above the vibrations, and the polarisability is by Clausius and Mossotti's relation. A single permittivity is a mean over directions, and the single index and the reflectance follow from the mean electronic permittivity. The principal indices are listed lowest first, and the birefringence is their spread.", "Tensors have x along a and y in the plane of a and b, and a Born tensor is that of the atom at its site's listed position, with a row for each direction of the field. An element's sites are numbered in the structure's order.", "The structure's stability wasn't tested in HSE06.", "The remaining notes are on the crystal's structure and ground state.", "The gap in r²SCAN is typically 20 to 30% too narrow, by our tests."], "caution": "Some of these results are doubtful; see the notes after them.", "values": {"electronic_permittivity": 3.97, "refractive_index": 1.99, "principal_refractive_indices": [1.745, 1.793, 2.376], "birefringence": 0.631, "reflectance_below_the_gap": 0.11, "electronic_polarisability_Å3_per_formula_unit": 19.6, "electronic_permittivity_tensor": [[3.22, 0, 0.12], [0, 3.04, 0], [0.12, 0, 5.64]], "born_charges_e": [{"site": "La", "mean": 4.38, "tensor": [[4.05, 0, 0.18], [0, 3.86, 0], [0.12, 0, 5.23]]}, {"site": "C1", "mean": 1.93, "tensor": [[-0.14, 0, -0.22], [0, 0.27, 0], [0.01, 0, 5.66]]}, {"site": "C2", "mean": 1.79, "tensor": [[0.17, 0, 0.4], [0, -0.12, 0], [0.38, 0, 5.31]]}, {"site": "N1", "mean": -2.46, "tensor": [[-1.86, 0, -0.06], [0, -0.73, 0], [-0.25, 0, -4.8]]}, {"site": "N2", "mean": -2.46, "tensor": [[-1.56, 0, -0.15], [0, -1.54, 0], [-0.1, 0, -4.29]]}, {"site": "N3", "mean": -2.2, "tensor": [[-0.74, 0, -0.26], [0, -1.6, 0], [-0.15, 0, -4.27]]}]}, "structure": {"cell": {"a": 15.159, "b": 4.085, "c": 5.368, "beta": 96.68}, "sites": [["La", "4i", 0.1352, 0, 0.5746], ["C", "2a", 0, 0, 0], ["C", "4i", 0.328, 0, 0.9052], ["N", "4i", 0.0103, 0, 0.2297], ["N", "4i", 0.3114, 0, 0.6735], ["N", "4i", 0.3415, 0, 0.1324]], "relaxed_in": "r²SCAN", "starting_structure": "a calculated one, made by putting other elements into a structure from the Materials Project or the Crystallography Open Database and relaxing it with the learned potential PET-OMat"}, "ground_state": {"method": "r²SCAN", "program": "dft", "energy_above_hull_meV_per_atom": 0, "magnetic_order": "none"}, "notes_on_the_results": {"notes": ["Those differ slightly, which adds to the error of any difference between the runs, and can by itself fail a check.", "The field's first k-mesh was too coarse, so HSE06's response is from a finer one.", "The remaining notes are on the crystal's structure and ground state.", "Learned potentials relaxed some other structures of this formula and put them higher, and DFT didn't calculate them, so one may still be lower."]}, "run_times": {"this_property": ["HSE06 single point (11 atoms, 15 k-points): 9 s on 16 vCPUs (Intel Xeon).", "HSE06 DFPT permittivity and Born charges with their ground state (11 atoms, 15 k-points): 95 s on 16 vCPUs (Intel Xeon).", "HSE06 DFPT permittivity and Born charges with their ground state (11 atoms, 64 k-points, further k-points of its own for the field's response): 76 s on 16 vCPUs (Intel Xeon).", "Together these used 48 vCPU-minutes."]}}